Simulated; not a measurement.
{"material": "amorphous Si₈₄Sr₁₆ oxynitride with 57% N", "family": "silicate glasses and oxynitrides", "design": {"base": "Si", "second": "Sr", "second_percent": 16, "third": null, "third_percent": 0, "fourth": null, "fourth_percent": 0, "nitrogen": 57}, "nominal_atomic_percent": {"N": 33.56, "O": 25.32, "Si": 34.54, "Sr": 6.58}, "method": "One cell of this glass, which learned potentials quenched from the melt and DFT then relaxed. One cell's values scatter about the glass's. Springs kept the hot anions from pairing. So fast a quench leaves more disorder than a real glass has, and the composition may really crystallise or unmix. VASP then calculated the cells in r²SCAN+rVV10 at one k-point, without spin. A cell counts as relaxed if no force is over 0.15 eV/Å. A learned potential proposes how the ions follow a strain or a field, and directions in which it slides are pinned. That can leave one cell's modulus a fifth too high. The moduli are Voigt's averages, an upper bound. Neighbours are counted within 1.32 times the cation's usual distance to its three nearest anions, and their means are over the cations. The mean bond length averages each kind of bond's median. The formation energy is from the elements' crystals and molecules, whose runs had their own cutoff and k-meshes, with no correction. The electrons' responses are plain r²SCAN's. The spectrum is of independent electrons on a finer mesh, with the empty bands raised by HSE06's shift. Tauc's line is fitted where α is 30,000 to 200,000 per cm, and no gap is given where it ends well below the cells' lowest transitions. The index is at 633 nm, from ε∞ in a finite field, with that spectrum's dispersion.", "check_against_measurements": {"summary": "Against measurements on dense films and bulk glasses of oxides and oxynitrides, this method's mean error, and its root-mean-square error in a change, were: density 1% low and 5% (45 cases); Young's modulus 18% low and 21% (29 cases); index 1% high and 3% (34 cases); dielectric constant κ 3% low and 37% (76 cases); Tauc gap 13% low and 23% (31 cases, and 1 with no value). Over amorphous materials of all sorts, they were 1% high and 2% for 50 bond lengths, and 1% high and 13% for 53 coordination numbers. No formation energy or thermal conductivity was compared.", "properties": {"density": {"bar": "met", "least_change_taken_as_resolved": "12%"}, "Young's modulus": {"bar": "missed, with an error in a change of 21% (23% among films), against a bar of 11% and 64% for predicting no change", "least_change_taken_as_resolved": "26%"}, "refractive index": {"bar": "missed, with an error in a change of 4.1% among films, against a bar of 3.5% and 19% for predicting no change", "least_change_taken_as_resolved": "7%"}, "dielectric constant κ": {"bar": "missed, with an error in a change of 37% (45% among films), against a bar of 15% and 90% for predicting no change", "least_change_taken_as_resolved": "57%"}, "Tauc gap": {"bar": "missed, with an error in a change of 23%, against a bar of 9% and 39% for predicting no change", "least_change_taken_as_resolved": "26%"}, "mean bond length": {"bar": "missed, with an error in a change of 2.7% among films, against a bar of 2% and 22% for predicting no change", "least_change_taken_as_resolved": "4%"}, "mean coordination number": {"bar": "missed, with an error in a change of 13% (15% among films), against a bar of 10% and 69% for predicting no change", "least_change_taken_as_resolved": "17%"}}}, "atoms_in_the_cell": {"N": 34, "O": 25, "Si": 35, "Sr": 6}, "density_g_per_cm3": 3.037, "youngs_modulus_gpa": 133.419, "mean_coordination": 4.463, "mean_bond_length_angstrom": 1.946, "formation_energy_ev_per_atom": -1.849, "bulk_modulus_gpa": 94.583, "shear_modulus_gpa": 52.739, "failures": [], "structure_from_the_learned_potential": {"cubic_cell_side_angstrom": 10.937, "positions_angstrom": {"N": [[1.808, 8.616, 4.214], [10.268, 7.93, 10.424], [9.257, 2.937, 7.795], [9.778, 9.864, 8.409], [2.686, 4.915, 1.015], [5.092, 4.788, 3.496], [3.199, 7.343, 7.57], [9.366, 5.527, 6.951], [3.506, 6.734, 4.868], [10.273, 9.862, 5.311], [10.884, 10.125, 2.887], [7.037, 2.054, 4.055], [6.363, 3.585, 10.677], [4.776, 8.813, 6.406], [8.438, 0.416, 6.85], [2.366, 10.205, 7.182], [2.251, 6.67, 9.99], [7.419, 1.397, 1.129], [0.698, 3.879, 6.512], [2.622, 3.221, 3.078], [1.333, 9.491, 10.065], [1.827, 7.923, 1.112], [6.796, 5.966, 1.07], [6.862, 9.504, 8.057], [6.56, 2.521, 6.854], [5.776, 10.642, 2.453], [0.241, 1.064, 6.916], [7.905, 1.016, 9.297], [4.496, 6.911, 1.218], [5.955, 7.297, 9.497], [8.624, 0.41, 3.366], [9.895, 10.85, 0.198], [8.104, 5.142, 9.43], [5.47, 5.845, 6.232]], "O": [[6.196, 9.655, 10.756], [4.971, 1.073, 0.055], [0.277, 4.304, 1.851], [0.027, 1.855, 1.83], [9.545, 2.581, 10.935], [7.264, 8.644, 5.436], [0.73, 6.129, 8.015], [5.892, 0.069, 5.684], [2.873, 4.607, 8.048], [8.526, 8.736, 3.198], [8.958, 4.638, 1.027], [8.46, 6.433, 4.133], [2.682, 2.054, 6.875], [1.517, 5.945, 3.252], [0.665, 6.486, 5.491], [9.093, 3.139, 2.894], [1.652, 0.032, 1.235], [6.118, 7.329, 3.382], [9.595, 2.498, 5.24], [4.634, 2.167, 4.631], [1.775, 0.319, 4.824], [4.271, 9.483, 8.985], [5.026, 2.601, 1.96], [3.801, 9.802, 0.848], [3.367, 4.185, 5.581]], "Si": [[10.051, 10.708, 6.796], [4.364, 7.167, 6.32], [10.501, 2.59, 6.61], [2.31, 6.173, 8.399], [2.39, 3.637, 6.729], [4.398, 5.305, 4.999], [2.226, 9.553, 0.611], [9.44, 9.969, 3.767], [7.614, 4.683, 0.093], [6.282, 9.563, 6.382], [8.983, 4.526, 8.225], [7.902, 1.863, 7.678], [7.056, 0.746, 2.707], [0.087, 5.53, 6.631], [1.868, 7.004, 4.469], [6.034, 1.715, 5.407], [7.562, 7.733, 4.08], [1.845, 4.553, 2.411], [8.18, 10.552, 8.368], [5.76, 6.882, 0.116], [0.033, 0.266, 1.578], [0.864, 9.927, 4.368], [5.759, 8.975, 9.319], [9.966, 3.28, 1.495], [8.676, 1.202, 10.852], [3.447, 9.099, 7.612], [4.27, 3.154, 3.311], [1.878, 0.643, 6.499], [10.523, 9.632, 10.01], [5.254, 10.545, 0.851], [8.751, 1.996, 3.965], [5.997, 2.27, 0.653], [5.58, 6.098, 2.405], [2.851, 6.521, 0.695], [1.028, 7.794, 10.465]], "Sr": [[5.508, 4.427, 8.393], [8.663, 7.44, 8.512], [3.991, 9.859, 4.09], [2.653, 2.305, 0.73], [10.061, 6.678, 2.087], [7.579, 4.584, 5.164]]}}, "structure_relaxed_by_dft": {"cubic_cell_side_angstrom": 10.926, "positions_angstrom": {"N": [[1.832, 8.607, 4.195], [10.243, 7.908, 10.409], [9.265, 2.927, 7.802], [9.76, 9.85, 8.4], [2.758, 4.925, 1.06], [5.097, 4.765, 3.489], [3.191, 7.328, 7.575], [9.34, 5.524, 6.933], [3.499, 6.714, 4.865], [10.268, 9.848, 5.295], [10.88, 10.091, 2.871], [7.037, 2.067, 4.055], [6.348, 3.595, 10.68], [4.76, 8.81, 6.408], [8.426, 0.419, 6.837], [2.328, 10.179, 7.19], [2.232, 6.638, 10.001], [7.421, 1.4, 1.13], [0.698, 3.886, 6.505], [2.606, 3.18, 3.07], [1.32, 9.477, 10.06], [1.83, 7.924, 1.117], [6.81, 5.976, 1.079], [6.845, 9.493, 8.053], [6.561, 2.544, 6.842], [5.785, 10.629, 2.455], [0.233, 1.062, 6.895], [7.892, 1.018, 9.282], [4.506, 6.939, 1.224], [5.959, 7.277, 9.483], [8.624, 0.42, 3.378], [9.877, 10.833, 0.192], [8.089, 5.136, 9.416], [5.476, 5.85, 6.221]], "O": [[6.196, 9.623, 10.754], [4.984, 1.061, 0.047], [0.31, 4.284, 1.784], [10.903, 1.837, 1.856], [9.542, 2.584, 10.906], [7.251, 8.641, 5.429], [0.713, 6.119, 8.021], [5.881, 0.078, 5.69], [2.86, 4.595, 8.048], [8.495, 8.746, 3.169], [8.966, 4.644, 1.008], [8.468, 6.443, 4.118], [2.672, 2.047, 6.892], [1.481, 5.913, 3.259], [0.672, 6.509, 5.503], [9.083, 3.171, 2.892], [1.648, 0.058, 1.219], [6.11, 7.325, 3.384], [9.572, 2.527, 5.242], [4.628, 2.138, 4.618], [1.784, 0.311, 4.82], [4.255, 9.463, 8.99], [5.012, 2.569, 1.963], [3.797, 9.792, 0.866], [3.387, 4.162, 5.581]], "Si": [[10.036, 10.686, 6.785], [4.354, 7.157, 6.317], [10.488, 2.593, 6.604], [2.293, 6.165, 8.407], [2.388, 3.633, 6.72], [4.405, 5.295, 4.989], [2.22, 9.553, 0.613], [9.433, 9.959, 3.75], [7.606, 4.69, 0.094], [6.272, 9.558, 6.383], [8.968, 4.517, 8.21], [7.896, 1.87, 7.67], [7.056, 0.756, 2.709], [0.072, 5.541, 6.625], [1.863, 6.991, 4.453], [6.034, 1.725, 5.403], [7.553, 7.739, 4.068], [1.854, 4.531, 2.406], [8.164, 10.546, 8.352], [5.779, 6.907, 0.132], [0.024, 0.256, 1.57], [0.87, 9.906, 4.356], [5.749, 8.954, 9.311], [9.959, 3.28, 1.481], [8.668, 1.205, 10.833], [3.428, 9.084, 7.616], [4.255, 3.134, 3.308], [1.869, 0.636, 6.493], [10.501, 9.611, 9.996], [5.256, 10.528, 0.857], [8.752, 2.013, 3.954], [5.998, 2.267, 0.657], [5.57, 6.088, 2.4], [2.868, 6.53, 0.712], [1.018, 7.779, 10.466]], "Sr": [[5.497, 4.455, 8.4], [8.614, 7.422, 8.508], [4.003, 9.851, 4.07], [2.668, 2.319, 0.685], [10.053, 6.668, 2.063], [7.587, 4.574, 5.114]]}}, "run_times": ["melt and quench on the learned potential PET-MAD-S 1.6 (with VASP's single points, to correct its pressure), 6 runs (100 to 102 atoms): 5,305 to 8,154 s each on 4 vCPUs (AMD EPYC).", "r²SCAN+rVV10 relaxation in VASP, 6 runs (100 to 102 atoms): 399 to 1,129 s each on 16 vCPUs (AMD EPYC).", "r²SCAN response to a field in VASP, 4 runs (100 to 102 atoms): 742 to 1,281 s each on 16 vCPUs (AMD EPYC, Intel Xeon).", "r²SCAN+rVV10 force constants in VASP, 4 runs (100 to 102 atoms): 512 to 642 s each on 16 vCPUs (AMD EPYC, Intel Xeon).", "r²SCAN+rVV10 elastic constants in VASP, 6 runs (100 to 102 atoms): 845 to 1,107 s each on 16 vCPUs (AMD EPYC, Intel Xeon).", "HSE06 levels in VASP, 4 runs (100 to 102 atoms): 105 to 164 s each on 16 vCPUs (AMD EPYC, Intel Xeon).", "r²SCAN optical spectrum in VASP, 4 runs (100 to 102 atoms): 465 to 1,091 s each on 16 vCPUs (AMD EPYC, Intel Xeon)."]}